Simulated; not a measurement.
{"formula": "TiP2O7", "space_group": "P2_1/c", "property": "band gap", "method": {"name": "HSE06, without phonons or spin–orbit coupling, but for the values that name the coupling", "program": "dft"}, "notes": ["HSE06's band edges were sought on its k-mesh, at points where the ground state's bands lie at or near their edges, and where its own levels pointed to a narrower gap. So a place that symmetry doesn't fix is usually taken from those bands, and is only rough.", "Coordinates of k are in the reciprocal axes of the conventional cell."], "values": {"band_gap_eV": 4.62, "gap_type": "indirect", "valence_top_at": "near k = (0.48, 0, −0.18)", "conduction_bottom_at": "Γ", "least_direct_gap_eV": 4.66, "least_direct_gap_at": "zone-boundary point k = (0.5, 0, 0)", "band_gap_with_spin_orbit_eV": 4.62}, "structure": {"cell": {"a": 7.138, "b": 8.155, "c": 9.382, "beta": 109.55}, "sites": [["Ti", "4e", 0.2198, 0.0088, 0.2558], ["P", "4e", 0.18, 0.6973, 0.45], ["P", "4e", 0.4216, 0.2363, 0.5581], ["O", "4e", 0.0492, 0.5788, 0.334], ["O", "4e", 0.1418, 0.6263, 0.8957], ["O", "4e", 0.1666, 0.6724, 0.6057], ["O", "4e", 0.2916, 0.1834, 0.4012], ["O", "4e", 0.3077, 0.1467, 0.1236], ["O", "4e", 0.4019, 0.6547, 0.4598], ["O", "4e", 0.4875, 0.5911, 0.8418]], "relaxed_in": "r²SCAN", "starting_structure": "a calculated one from the Materials Project"}, "ground_state": {"method": "r²SCAN", "program": "dft", "energy_above_hull_meV_per_atom": 10, "band_gap_eV": 3.31, "magnetic_order": "none"}, "notes_on_the_results": {"notes": ["Spin–orbit coupling doesn't change the gap in r²SCAN on this structure, and so is taken not to change HSE06's.", "The remaining notes are on the crystal's structure and ground state.", "The crystal lies 10 meV per atom above another structure of this formula, one built by analogy with a form of TiAs₂O₇, in space group P2_1/c too but with its atoms arranged differently."], "on_the_method": {"known_error": "In our tests on 35 oxides of early transition metals to which it gave over 4 eV, HSE06's gap was always wider than the measured one, mostly an edge of absorption, by 1.0 eV on average."}}, "run_times": {"this_property": ["HSE06 single point with band energies (40 atoms, 12 k-points, bands at 8 k-points): 36 s on 16 vCPUs (Intel Xeon).", "r²SCAN+SOC single point with band energies (40 atoms, 24 k-points, with a search for the band edges over many further k-points): 53 s on 16 vCPUs (Intel Xeon).", "Together these used 24 vCPU-minutes.", "Of these, the runs added for a study of the band edges with spin–orbit coupling (methods run: r²SCAN+SOC) used 14 vCPU-minutes.", "A calculation may also rest on runs that weren't added for it."]}}